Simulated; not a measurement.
{"formula": "Sr2GeO4", "space_group": "Pna2_1", "property": "point defect", "of": {"defect": "Cl on O's site", "site": ["O", "4a", 0.1364, 0.3313, 0.6134]}, "method": {"name": "r²SCAN supercell at one k-point, searched from several starting structures in PBEsol, relaxed in VASP, given its energies by single points in our DFT code, corrected for its size, and set against HSE06's band edges", "program": "VASP 6.6.1 for the supercells' structures, with our DFT code for their energies, our DFT code for the band edges and the permittivity, and pydefect 0.10.1 for the correction", "known_error": "Twenty donors' levels were 0.15 eV from measured ones on average, but the seven deeper than 0.1 eV were 0.4 off and the worst 1.4; formation energies were 0.5 eV off for Schottky and Frenkel pairs, nearly all in halides, and a like calculation of neutral oxygen vacancies was 0.8 eV off. All those tests but the oxygen vacancies' had VASP's energies for the supercells, and not our DFT code's. The cells weren't relaxed again in our DFT code, which would usually change the energies only slightly. A capture's relaxation and emission peak are more sensitive to that."}, "notes": ["The remaining notes are on the crystal's structure and ground state.", "The gap in r²SCAN is typically 20 to 30% too narrow, by our tests."], "caution": "Some of these results are doubtful; see the notes after them.", "values": {"host_band_gap_eV": 5.47, "stable_charges": [1, -1], "transition_levels": [{"charges": "+1/-1", "above_valence_band_eV": 4.18, "below_conduction_band_eV": 1.29}], "formation_energy_with_fermi_level_at_valence_band_top_eV": {"+1": -0.95, "0": 3.43, "-1": 7.41}, "formation_energy_with_fermi_level_in_mid_gap_eV": 1.79, "growth_for_these_energies": {"favours_the_defect": "most", "chemical_potentials_from_elements_at_0_K_eV": {"Cl": -2.51, "O": -3.0}, "in_equilibrium_with": ["elemental Ge", "solid Sr₃GeO₄Cl₂ from OQMD"]}, "capture_of_a_carrier": {"charge_before": -1, "captures": "hole", "zero_phonon_line_eV": 3.98, "relaxation_energy_eV": 1.38, "mean_phonon_energy_meV": 53, "huang_rhys_factor": null, "classical_barrier_to_nonradiative_capture_eV": null, "emission_peak_if_radiative_eV": 2.6, "emission_width_at_300_K_eV": 0.73}}, "structure": {"cell": {"a": 14.306, "b": 5.877, "c": 9.936}, "sites": [["Sr", "4a", 0.0442, 0.2237, 0], ["Sr", "4a", 0.1209, 0.203, 0.3672], ["Sr", "4a", 0.1286, 0.728, 0.7721], ["Sr", "4a", 0.2035, 0.7088, 0.142], ["Ge", "4a", 0.0207, 0.2723, 0.6536], ["Ge", "4a", 0.2355, 0.7188, 0.486], ["O", "4a", 0.005, 0.0458, 0.7651], ["O", "4a", 0.0301, 0.4782, 0.2221], ["O", "4a", 0.0433, 0.7865, 0.0051], ["O", "4a", 0.1232, 0.82, 0.5186], ["O", "4a", 0.1364, 0.3313, 0.6134], ["O", "4a", 0.2025, 0.1444, 0.135], ["O", "4a", 0.2038, 0.4652, 0.9305], ["O", "4a", 0.2478, 0.5074, 0.3624]], "relaxed_in": "r²SCAN", "starting_structure": "a calculated one from the Materials Project"}, "ground_state": {"method": "r²SCAN", "program": "our DFT code", "energy_above_hull_meV_per_atom": 0, "magnetic_order": "none"}, "notes_on_the_results": {"notes": ["Charges from +1 to −1 were calculated, in a supercell of 112 atoms whose images lie 11.5 Å apart. There, at one mean-value k-point, away from Γ, VASP relaxed eleven defect structures with PBEsol, and then, with r²SCAN, the best at each charge that the defect held. A relaxation stops, often at its first step in the second functional, once it is predicted to gain under 4 meV more in the first or 8 meV in the second, and that gain is counted. One that runs out of steps may have up to 50 meV left. The size correction (after Kumagai and Oba) uses a static permittivity of 12.1 to 13.5 by axis. Of three sites it is on the one that is lowest at a charge of +1, by 0.09 and 0.12 eV in PBEsol. Its other charges were started only there, and on another site its levels may differ. Of the eight sites that O has, only three were calculated.", "Aligned by the mean electrostatic potential, HSE06's valence-band top lies 0.80 eV below r²SCAN's, and its conduction-band bottom 0.21 eV above r²SCAN's, whose gap is 4.46 eV with the supercell's settings. Unless it is said below, a deep level stays put while those edges move, so its depth changes by that edge's shift.", "The formation energies and levels are from single points in our DFT code with r²SCAN, at the same k-point, on the structures that VASP relaxed: the perfect cell's and the defect's at charges of +1, 0 and −1. The elements' energies are our DFT code's too, as the chemical potentials are. The structures, the spins, the orbitals that decide which states count and the relaxation that follows a capture are VASP's. So are r²SCAN's own gap and band edges above, and the energy by which the perfect crystal traps a carrier, which therefore compares only roughly with the energies here.", "The level (+1/−1) takes more than one electron at once (negative U), and there the charge 0 lies 0.20 eV higher.", "At a charge of +1, it has 1 Ge at 2.18 Å and 3 Sr at 2.71 to 2.94 Å, where O had 1 Ge at 1.74 Å and 3 Sr at 2.42 to 2.82 Å. At a charge of −1, it has 3 Sr at 2.64 to 2.87 Å, 6 O at 2.85 to 3.18 Å and 2 Ge at 2.92 to 3.00 Å, where O had 2 Ge at 1.74 to 2.97 Å, 3 Sr at 2.42 to 2.82 Å and 6 O at 2.85 to 3.14 Å, and one Ge atom has moved 1.3 Å away from the defect's site.", "At a charge of −1 the defect can capture a hole from the valence-band top, which frees 3.98 eV. The atoms then move, by 6.5 amu^½ Å in mass-weighted distance, and give 1.38 eV to phonons, so the emission peaks at 2.60 eV. Of that relaxation, 0.32 eV is the correction for the cell's size, mostly for the ions' polarisation beyond it. The motion and its forces are only those within the cell. By the forces that set off that motion, the phonons' mean energy is 53 meV. That makes the band 0.64 eV wide at half its height in the cold, and 0.73 eV at 300 K. The classical barrier to capture and the Huang–Rhys factor are too sensitive to the small forces that were left on the initial structure to be given. Any error in HSE06's gap passes into these energies. This capture is at the level (0/−1), 3.98 eV above the valence-band top and 1.49 eV below the conduction-band bottom. That isn't among the levels above, since the state at a charge of 0 misses being stable by 0.20 eV where it comes nearest. In that state, with one unpaired electron and 83% of the atoms' spin on one Ge and three O, it has 2 Ge at 2.54 to 3.04 Å, 3 Sr at 2.66 to 2.90 Å and 4 O at 2.89 to 3.00 Å, where O had 2 Ge at 1.74 to 2.97 Å, 3 Sr at 2.42 to 2.82 Å and 4 O at 2.85 to 2.96 Å, and one Ge atom has moved 0.8 Å away from the defect's site. Stiff modes rule the phonons' mean energy, and far softer ones the atoms' motion, so a Huang–Rhys factor made from that energy couldn't be trusted. The hole is taken from its band's edge, though by this method it first traps itself in this crystal, by 1.09 eV, which would lower the zero-phonon line by as much. In our tests in GaN, this method's emission peaks were 0.15 to 0.9 eV too low.", "Cl₂ and O₂ are taken as no richer than at 1000 K and 1 bar, and all else is at 0 K. With the Fermi level less than 0.95 eV above the valence-band top its energy is below zero, so it would form until it had pushed the Fermi level back.", "Only the nearest neighbours are listed, so longer bonds may be left out. HSE06 often makes so wide a gap too narrow, by a few tenths of an eV or, in the widest, by over 2 eV, so levels may lie further from one edge or both than is given, and one just inside the true gap may be missed. The edges' error also passes into the formation energies of charged states, and of those with a shallow or localised carrier."]}, "run_times": {"this_property": ["Our DFT code, r²SCAN single point, 5 runs: from 36 s (56 atoms, 12 k-points) to 4.7 min (112 atoms, 1 k-point, spin-polarised) on 4 vCPUs, summing to 9.8 min.", "Our DFT code, HSE06 single point (56 atoms, 8 k-points): 2.8 min on 32 vCPUs (AMD EPYC).", "Our DFT code, r²SCAN single point with band energies (56 atoms, 30 k-points, bands at 4 k-points): 22 s on 16 vCPUs (AMD EPYC).", "Our DFT code, r²SCAN DFPT Γ-point phonons, permittivity and Born charges with their ground state (56 atoms, 12 k-points, further k-points of its own for the field's response): 6.8 min on 16 vCPUs (AMD EPYC).", "pydefect, finite-size charge corrections, 11 runs: 2 to 3 s each on 4 vCPUs, summing to 25 s.", "Its runs, timed or not, include those on the perfect crystal, and any on an element, but not those behind its hull of competing phases."]}}